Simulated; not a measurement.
{"formula": "Ge8Se7S", "space_group": "P-1", "property": "point defect", "of": {"defect": "Se on Ge's site", "site": ["Ge", "2i", 0.3495, 0.4641, 0.1214]}, "method": {"name": "HSE06 supercell at one k-point, with the atoms relaxed from where r²SCAN+rVV10 left them after a search in PBEsol, and corrected for its size, with r²SCAN+rVV10's changes of energy in a larger supercell of 192 atoms", "program": "VASP 6.6.1, with our DFT code for the band gap and the permittivities, and pydefect 0.10.1 for the correction", "known_error": "This sort of defect wasn't checked systematically, but donors' levels deeper than 0.1 eV were 0.3 eV from measured ones on average, and anion vacancies' 0.5 eV; those tests had no larger supercell and no relaxation in the hybrid."}, "notes": ["Only the nearest neighbours are listed, so longer bonds may be left out. An element's sites are numbered in the order in which the structure lists them."], "caution": "Some of these results are doubtful; see the notes after them.", "structure": {"cell": {"a": 8.805, "b": 8.805, "c": 11.539, "alpha": 73.81, "beta": 73.65, "gamma": 62.17}, "sites": [["Ge", "2i", 0.088, 0.2162, 0.1227], ["Ge", "2i", 0.0898, 0.4721, 0.6256], ["Ge", "2i", 0.1533, 0.0244, 0.8768], ["Ge", "2i", 0.1587, 0.7781, 0.3762], ["Ge", "2i", 0.3332, 0.7267, 0.6297], ["Ge", "2i", 0.3495, 0.4641, 0.1214], ["Ge", "2i", 0.4004, 0.2845, 0.8785], ["Ge", "2i", 0.409, 0.0274, 0.3754], ["Se", "2i", 0.0305, 0.5211, 0.1459], ["Se", "2i", 0.1023, 0.0964, 0.3512], ["Se", "2i", 0.1471, 0.1537, 0.6481], ["Se", "2i", 0.2808, 0.7701, 0.1469], ["Se", "2i", 0.358, 0.3437, 0.3496], ["Se", "2i", 0.3936, 0.4076, 0.6505], ["Se", "2i", 0.4698, 0.9778, 0.8529], ["S", "2i", 0.2156, 0.7361, 0.8467]], "relaxed_in": "r²SCAN+rVV10", "starting_structure": "an ordered model of a disordered alloy, made by putting other elements into a structure from the Materials Project or the Crystallography Open Database and relaxing it with the learned potential PET-OMat"}, "values": {"host_band_gap_eV": 1.43, "stable_charges": null, "transition_levels": [{"charges": "+1/0", "above_valence_band_eV": null, "below_conduction_band_eV": null}, {"charges": "0/-2", "above_valence_band_eV": null, "below_conduction_band_eV": null}]}, "ground_state": {"method": "r²SCAN+rVV10", "program": "our DFT code", "energy_above_hull_meV_per_atom": 30, "magnetic_order": "none"}, "notes_on_the_results": {"notes": ["Charges from +2 to −2 were calculated, in a supercell of 96 atoms whose images lie 12.4 Å apart. There, at one mean-value k-point, away from Γ, VASP relaxed 69 defect structures with PBEsol, and then, with r²SCAN+rVV10, the best at each charge that the defect held. A relaxation stops, often at its first step in the second functional, once it is predicted to gain under 4 meV more in the first or 8 meV in the second, and that gain is counted. One that runs out of steps may have up to 50 meV left. The size correction (after Kumagai and Oba) uses a static permittivity of 17 to 22 by axis. Each of three sites of Ge had its own search through the charges. The numbers here are for the site Ge6, on which the defect costs least in r²SCAN+rVV10, to within 0.05 eV, at a charge of 0. Of the eight sites that Ge has, only three were calculated.", "VASP then relaxed the perfect cell and five of the defect's structures in HSE06, on the same lattice but without dispersion forces. The perfect cell's atoms moved by up to 0.02 Å, which gained 0.04 eV, and the defect's structures were given the same moves beforehand. The valence-band top is the perfect cell's highest level, moved by r²SCAN's step from its k-point to the true top. The gap of 1.43 eV is HSE06's by our DFT code on r²SCAN's structure, plus the 0.02 eV by which relaxing widened it at the cell's k-point.", "A carrier is widely spread in the hybrid. In so small a cell its exchange with itself and the size correction then make its level too deep, so that isn't settled.", "With r²SCAN+rVV10, VASP also relaxed the states that are stable or nearly so in a larger supercell, of 192 atoms whose images lie 16.4 Å apart, and corrected them likewise. That changed their energies by +0.03 eV at +2, +0.02 eV at +1, +0.02 eV at 0 and +0.07 eV at −2. HSE06 wasn't run in that cell, and its energies at those charges are given the same changes.", "As the Fermi level rises through the gap, the defect's charge seems to go from +1 to 0, then −2. (+1/0) isn't settled, and came out 0.03 eV above the valence-band top and 1.40 eV below the conduction-band bottom. (0/−2) isn't settled: at a charge of −1, the search for a trapped hole found only one that has at most a quarter of its orbital on any one atom, and whose depth this method can't give. Such a carrier can still be a small polaron that one atom shares with its neighbours. By r²SCAN or r²SCAN+rVV10, with the self-interaction taken out, most that we examined had over two thirds of their orbital on seven atoms. Whatever that state's energy, the charges 0 and −2 cross 0.79 eV above the valence-band top and 0.64 eV below the conduction-band bottom. The charge of 0 may not be stable at all, since the state at a charge of −1 may lie lower.", "Counting from the valence-band top, the study from r²SCAN+rVV10's energies, in HSE06's gap of 1.41 eV on r²SCAN's structure, has (0/−2) unsettled at 0.73 eV.", "At a charge of +1, with one unpaired electron and 53% of the atoms' spin on two Se, it has 2 Se at 2.35 Å, where Ge had 3 Se at 2.55 Å (of which 1 Se is now 3.14 Å away), and lies 0.4 Å off the site. At a charge of 0, it has 2 Se at 2.36 Å, where Ge had 3 Se at 2.55 Å (of which 1 Se is now 3.43 Å away), and lies 0.5 Å off the site. At a charge of −2, it has 1 Se at 2.32 Å and 2 Ge at 2.64 Å, where Ge had 3 Se at 2.55 Å (of which 3 Se are now 3.25 to 4.22 Å away), and lies 1.8 Å off the site, and one Ge atom has moved 0.9 Å off its site.", "At a charge of +2 it can rearrange, but the best such structure that was found misses being stable by 0.09 eV where it comes nearest: it has 3 Se at 2.38 to 2.41 Å, where Ge had 3 Se at 2.55 Å, and lies 0.4 Å off the site.", "The defect's own relaxation in HSE06 gained 0.04 eV at +2, 0.02 eV at +1, 0.02 eV at 0 and 0.03 eV at −2. At a charge of +1 a carrier has a wide orbital, which in so small a cell gains up to 0.06 eV too much by exchange with itself, so it may be bound that much less.", "The levels on the other sites are only for information, and are from r²SCAN+rVV10's energies in the first supercell, counted from HSE06's valence-band top. On Ge2 it costs 0.11 eV more in mid-gap, and has (+2/0) at 0.02 eV; (0/−2) at 0.71 eV. On Ge5 it costs 0.12 eV more in mid-gap, and has (0/−2) unsettled at 0.66 eV. So a lower state on another site may have been missed.", "These further numbers aren't settled. A state at a charge of −1 isn't counted, since a carrier is held only weakly or loosely, and a distortion that wasn't calculated might trap it. If it is counted, then by HSE06's own states, at +2, +1, 0, −1 and −2, the metastable (−1/−2) lies 0.65 eV above the valence-band top, and the uncounted state at a charge of −1 misses being stable by 0.15 eV.", "The remaining notes are on the crystal's structure and ground state.", "At its size, the gap in r²SCAN+rVV10 is typically 20 to 40% too narrow, by our tests, and can be under half the real one."]}, "run_times": {"this_property": ["Our DFT code, r²SCAN single point, 2 runs (32 atoms): 56 s (18 k-points) and 95 s (60 k-points) on 4 vCPUs (Intel Xeon).", "Our DFT code, r²SCAN single point with band energies (32 atoms, 18 k-points, bands at 68 k-points): 4 s on one H100 GPU.", "Our DFT code, r²SCAN single point with band energies, 2 runs (32 atoms): 54 s (32 k-points, bands at 4 k-points) and 77 s (18 k-points, bands at 52 k-points) on 4 vCPUs (Intel Xeon 6975P-C).", "Our DFT code, HSE06 single point with band energies (32 atoms, 12 k-points, bands at 9 k-points): 14 min on 32 vCPUs (Intel Xeon).", "Our DFT code, r²SCAN DFPT Γ-point phonons, permittivity and Born charges with their ground state (32 atoms, 48 k-points, 100-point k-mesh for the density and further k-points of its own for the field's response): 9.6 min on 32 vCPUs (AMD EPYC).", "pydefect, finite-size charge corrections, 75 runs: 2 to 5 s each on 4 vCPUs, summing to 3.0 min.", "Its runs, timed or not, include those on the perfect crystal, and the semilocal search for the defect's structures."]}}